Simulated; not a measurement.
{"formula": "YFeAl4", "space_group": "P2_1/m", "property": "Bader charges", "method": {"name": "r²SCAN, with Bader's analysis of the density", "program": "our DFT code", "known_error": "In our tests on over 100 crystals, our DFT code's and VASP's mean charges of an element differed by 0.01 e in the median, and by about 0.3 e at most, in perchlorates, where our DFT code's match a calculation with all the electrons."}, "notes": ["Sites are numbered by element in the order of the structure's list, and are given only where an element's atoms differ by 0.05 e or more.", "A Bader charge is not an oxidation state: in a salt it's usually smaller, and in an alloy it also counts how the atoms share the space.", "Our own script averages the atoms' charges, and gives any maximum of the density on a bond between two like atoms of a non-metal or metalloid to those atoms.", "Electrons between the atoms, as in an electride, count as an atom's unless the density has a maximum there.", "The remaining notes are on the crystal's structure and ground state.", "r²SCAN puts the magnetic metals Cr, Fe and Co too low in energy beside many of their compounds, so one that has been made can seem unstable, most of all where that element is among its competing phases.", "r²SCAN can give a metal moments that are too large, or that the real one lacks, and can choose the wrong order."], "caution": "The crystal's structure or ground state is in some doubt; see the notes after the results.", "values": {"mean_charges_e": {"Y": 1.52, "Fe": -3.27, "Al": 0.44}, "charges_of_unlike_sites_e": {"Al1": -0.49, "Al2": 0.35, "Al3": 0.95}, "mean_basin_volumes_Å3": {"Y": 15.8, "Fe": 27.3, "Al": 15.3}}, "structure": {"cell": {"a": 4.107, "b": 6.486, "c": 8.064, "beta": 103.5}, "sites": [["Y", "2e", 0.3923, 0.25, 0.7617], ["Fe", "2e", 0.6913, 0.25, 0.4522], ["Al", "2a", 0, 0, 0], ["Al", "2e", 0.5716, 0.25, 0.1536], ["Al", "4f", 0.1639, 0.0531, 0.3708]], "relaxed_in": "r²SCAN", "starting_structure": "a calculated one from the Alexandria database"}, "ground_state": {"method": "r²SCAN", "program": "our DFT code", "energy_above_hull_meV_per_atom": 98, "magnetic_order": "antiferromagnetic"}, "notes_on_the_results": {"notes": ["The remaining notes are on the crystal's structure and ground state.", "The crystal's relaxation began in space group Cmcm with 12 atoms in the primitive cell, and didn't keep that symmetry.", "Another structure of this formula, one from Alexandria in space group Pmma, lies 56 meV per atom below the crystal.", "Against the structure on which the magnetic orders were first compared, the lowest one's relaxation strains the crystal by up to 3.0% and shifts atoms by up to 0.15 Å."]}, "run_times": {"this_property": ["Our DFT code, r²SCAN single point with Bader charges (24 atoms, 210 k-points, spin-polarised): 2.1 min on 16 vCPUs (Intel Xeon)."]}}